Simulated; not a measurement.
{"formula": "Ti3Ni12Sn", "space_group": "P4/mmm", "property": "Bader charges", "method": {"name": "r²SCAN, with Bader's analysis of the density", "program": "our DFT code", "known_error": "In our tests on over 100 crystals, our DFT code's and VASP's mean charges of an element differed by 0.01 e in the median, and by about 0.3 e at most, in perchlorates, where our DFT code's match a calculation with all the electrons."}, "notes": ["Sites are numbered by element in the order of the structure's list, and are given only where an element's atoms differ by 0.05 e or more.", "A Bader charge is not an oxidation state: in a salt it's usually smaller, and in an alloy it also counts how the atoms share the space.", "Our own script averages the atoms' charges, and gives any maximum of the density on a bond between two like atoms of a non-metal or metalloid to those atoms.", "Electrons between the atoms, as in an electride, count as an atom's unless the density has a maximum there.", "The values leave out spin–orbit coupling."], "structure": {"cell": {"a": 3.604, "c": 14.374}, "sites": [["Ti", "1a", 0, 0, 0], ["Ti", "2g", 0, 0, 0.2464], ["Ni", "1c", 0.5, 0.5, 0], ["Ni", "1d", 0.5, 0.5, 0.5], ["Ni", "2h", 0.5, 0.5, 0.2461], ["Ni", "4i", 0, 0.5, 0.1226], ["Ni", "4i", 0, 0.5, 0.3673], ["Sn", "1b", 0, 0, 0.5]], "relaxed_in": "r²SCAN", "starting_structure": "a calculated one from the Alexandria database"}, "values": {"mean_charges_e": {"Ti": 1.46, "Ni": -0.41, "Sn": 0.56}, "charges_of_unlike_sites_e": {"Ni1": -0.47, "Ni2": -0.25, "Ni3": -0.45, "Ni4": -0.49, "Ni5": -0.34}, "mean_basin_volumes_Å3": {"Ti": 8.8, "Ni": 12.1, "Sn": 14.6}}, "ground_state": {"method": "r²SCAN", "program": "our DFT code", "energy_above_hull_meV_per_atom": 5, "magnetic_order": "none"}, "run_times": {"this_property": ["Our DFT code, r²SCAN single point with Bader charges (16 atoms, 1,176 k-points): 22 s on 16 vCPUs (AMD EPYC)."]}}